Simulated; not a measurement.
{"step": "Ru(EtCp)(dmpd)* → Ru(cyclo[C(CH2CH3)CCHCHCH])(dmpd)* + H*", "covered_by": "dmpd*, 2 in the cell, or 1.2 a nm²", "abbreviations": {"dmpd": "2,4-dimethylpentadienyl, C7H11", "EtCp": "ethylcyclopentadienyl, C7H9"}, "face": "Ru(10-15)", "about": "Part of a network of reactions for the thermal atomic layer deposition of Ru on itself. The slab was cut from the crystal at rev-vdW-DF2's lattice (a = 2.711, c = 4.276 Å), and is 7.2 Å thick, with its lowest 50% of atoms held. It has narrow (0001) terraces, between steps of both close-packed sorts. In rev-vdW-DF2's tests of this slab with Cl, CO and an adatom, a finer k-mesh than the energies' moved an energy of adsorption by up to 0.01 eV (0.6%), a wider cell (where the site was the same) by 0.01 eV (0.6%), and more held layers by 0.13 eV (7.0%), where the percentages are of those energies' mean size.", "method": "Plane-wave PAW DFT in our DFT code. rev-vdW-DF2 made the structures and vibrations, from starts that learned potentials proposed, and r²SCAN+rVV10, optB88-vdW and RPBE are single points on those structures. optB88-vdW is close kin to rev-vdW-DF2, so their agreement shows little. RPBE has no dispersion, so it binds large fragments too weakly, to the slab and to each other. A star marks what is adsorbed. Energies are electronic, with no zero-point energy unless they say so. PET-MAD ran with D3 dispersion. The slab is Ru100, with its lowest 50 atoms held, in a cell of 1.69 nm² by 25 Å, with a dipole correction. Its k-mesh is 2×2 shifted for structures and 2×2 shifted for energies, which are extrapolated from a Gaussian smearing of 0.2 eV. Each energy had a search for lower electronic states. rev-vdW-DF2's also tested for a magnet, and the other methods have spin only where it found one. In a bond or a structure the slab's atoms are marked (s) and the layer's (l), and z is from the slab's highest atom under the layer alone. Atoms count as bonded within 1.22 times the sum of their covalent radii plus 0.1 Å, and hollows of different stacking aren't told apart. Wavenumbers are with the slab held still, so by the reduced mass the stretch of a bond to one of its atoms is too low, by up to about half where that atom is much the lighter. The layer is held still too, so the stretch of a heavy atom's bond to one of its light atoms can be several times too low. The layer's copies are spectators, and whatever the equation names is added to them. Every structure has that same count, which stay whole on the slab but are arranged anew, and its energy is taken against the layer alone, as its own search arranged it, which needn't be the lowest way. What is added can squeeze the spectators into the rest of a small cell, which can cost more than on a wide face at this coverage. Only a metal atom that is added, bare or in a complex, may bond to spectators, and not if one of its ligands is their like. Any other bond to one counts as another species, and so as another step. Whether such a layer would form, or last at a process's temperature, isn't tested here. Each reactant and product is at its lowest found, in a cell of its own with the whole layer. But Ru(EtCp)(dmpd)* was sought by landing the free molecule, so a lower form may lie behind a barrier. A path may pass through such a form, and the values still count from the given one.", "the_layer_alone_in_rev-vdW-DF2": {"copies_by_their_bonds": {"C to 1 Ru (×3); C to 2 Ru (×2)": 1, "C to 1 Ru (×2); C to 2 Ru (×3)": 1}}, "search": "The learned potential PET-MAD began 18 scans and 40 guesses with the bonds half made, tried tops in 80 further arrangements of the spectators, and refined the lowest. Another search began from a low pose of Ru(EtCp)(dmpd)* that DFT had relaxed. DFT tried only the lowest few paths, and a lower one may exist. Moves between sites, of the spectators too, are taken to be faster than the step.", "known_errors": ["Against 15 barriers of small molecules on Ru, Rh, Ir and NiAl, derived from measurements (three are those of functionals that match molecular beams, one of them RPBE), the mean absolute error was 0.41 eV (46% of the mean size) in rev-vdW-DF2, 0.50 (55%) in r²SCAN+rVV10, 0.35 (39%) in optB88-vdW and 0.16 (18%) in RPBE. On average rev-vdW-DF2 put the 7 from the gas 0.56 eV (77%) too low, the 5 splittings on the surface 0.29 eV (31%) too low and the 3 recombinations 0.28 eV (22%) too high. In rev-vdW-DF2, 29 differences between them of over 0.2 eV (0.87 on average) were 58% off, and 86% had the right sign. So rev-vdW-DF2 missed our pass mark (0.2 eV and 25%, with differences under 50% off and 85% right in sign). RPBE met it. Trends between faces are barely tested. No measured case had a halogen, a precursor or a large ligand, or was on Mo or a silicide.", "In all 26 whole reactions that were checked against tabulated enthalpies (of metal halides, carbonyls and RuO₄), all four methods put the way from the gaseous precursor to the film too far uphill, by a mean 1.6 to 1.9 eV a molecule (47% to 57% of the mean size). Their spread doesn't show this error, and how it's shared among the steps is unknown.", "That check is of clean faces. Among spectators only two values were checked, water's binding among O on Ru and CO's barrier to burning among O on Rh (with 0.44 of a layer, against the measured 0.5), and the mean absolute error was 0.18 eV (20% of the mean size) in rev-vdW-DF2, 0.33 (37%) in r²SCAN+rVV10, 0.18 (21%) in optB88-vdW and 0.27 (30%) in RPBE. These are too few for a pass.", "A lower arrangement may exist. A fragment that is no step's reactant has seldom had such a start.", "Of 161 random states and tops on covered faces, a search twice as long from another seed found one lower by over 0.1 eV for 29 (18%), by 1.12 eV at most, and only a higher one for 25. It found one for 1 of the 2 that had none.", "In 14 random cases with no spin in the narrower cells, VASP's r²SCAN+rVV10 gave the saddles' heights over their two ends within 0.008 eV of this program's on average (1.0% of their mean size), and 0.04 eV at worst."], "outcome": "The top is a saddle that was converged on DFT's forces, with a negative curvature along its mode. DFT relaxations from its two sides gave the structures before and after it. Those could stop at 0.05 eV/Å, so either may be a shelf and no true minimum.", "top_above_the_reactants_eV": {"covered": {"rev-vdW-DF2": 0.25, "r²SCAN+rVV10": 0.24, "optB88-vdW": 0.33, "RPBE": 0.37, "range": "0.13 eV, 44% of their mean size (0.09 eV without RPBE)"}}, "top_above_the_free_molecule_eV": {"covered": {"rev-vdW-DF2": -1.92, "r²SCAN+rVV10": -2.45, "optB88-vdW": -1.8, "RPBE": 2.27, "range": "4.72 eV, 224% of their mean size (0.65 eV without RPBE)", "signs": "differ, but only by RPBE's"}}, "entrance": "PET-MAD pressed the molecule through the layer onto the slab and lifted it off in several ways, and DFT relaxed only the highest point of the lowest one or two, with the height of its centre held and springs that keep its bonds from stretching far, which can raise it. A point whose layer then moved by over 0.8 Å is passed over, so the easiest way in may be lower. It lay 2.8 Å from the slab, and at -0.76 eV against the free molecule in rev-vdW-DF2. So no clear barrier over the gas was seen, but the potential may hide one further in. The layer moved by up to 0.4 Å in that relaxation, so a point further in may lie higher.", "rates": {"about": "By transition-state theory, at kT/h over the highest in free energy of the top and the two sides, with no tunnelling, diffusion or count of equivalent paths. Where two fragments meet, a constant is per site, and is to be multiplied by both coverages. The adsorbate's atoms vibrate harmonically on a rigid slab, with imaginary modes and those under 50 cm⁻¹ raised to that, which understates the entropy of what is loosely bound. They leave out the layer's own vibrations and the entropy of its arrangements. The products apart have no energy here, so no rise to them is counted.", "°C": [200, 300, 400], "forward": {"rev-vdW-DF2_zero_point_change_to_the_top_eV": -0.16, "rev-vdW-DF2_prefactor_over_the_top_at_300_°C_per_s": "3.8e+12", "log10_rate_constant_per_s": {"rev-vdW-DF2": [11.6, 11.8, 12.0], "r²SCAN+rVV10": [11.7, 11.9, 12.1], "optB88-vdW": [10.8, 11.1, 11.4], "RPBE": [10.3, 10.8, 11.1], "range": [1.4, 1.1, 1.0], "range_without_RPBE": [0.9, 0.8, 0.7]}}, "from_the_gas": {"about": "Of an ideal gas that is trapped at every collision, and then either leaves or takes this step, on 15 sites a nm². It assumes a free way to where the path begins, which may be a ready hole in the layer, so the real chance may be orders of magnitude lower.", "collisions_per_site_and_s_at_10_Pa": [4700.0, 4300.0, 4000.0], "log10_chance_per_collision_if_the_way_in_is_free": {"rev-vdW-DF2": [0.0, 0.0, 0.0], "r²SCAN+rVV10": [0.0, 0.0, 0.0], "optB88-vdW": [0.0, 0.0, 0.0], "RPBE": [-28.1, -24.2, -21.4], "range": [28.1, 24.2, 21.4], "range_without_RPBE": [0.0, 0.0, 0.0]}}}, "in_rev-vdW-DF2": {"apart": {"Ru(EtCp)(dmpd)*": "Ru to 5 Ru; C to 1 Ru (×6); H to 1 Ru", "H*": "H to 2 Ru"}, "along_the_path": {"before": {"eV_against_the_top_on_the_structures_mesh": -0.26, "parting_C34–H35_Å": 1.12, "bonded": "Ru to 5 Ru; C to 1 Ru (×6); H to 1 Ru"}, "top": {"eV_against_the_top_on_the_structures_mesh": 0.0, "parting_C34–H35_Å": 1.52, "bonded": "Ru to 5 Ru; C to 1 Ru (×6); H to 1 Ru; H to 2 Ru"}, "after": {"eV_against_the_top_on_the_structures_mesh": -0.12, "parting_C34–H35_Å": 2.01, "bonded": "Ru to 5 Ru; C to 1 Ru (×6); H to 1 Ru; H to 3 Ru"}}, "at_the_top": {"bonds_to_the_slab_Å": {"Ru1–Ru(s)": [2.52, 2.72, 2.78, 2.98, 3.06], "C2–Ru(s)": [2.22], "C5–Ru(s)": [2.21], "C10–Ru(s)": [2.33], "C12–Ru(s)": [2.14], "C13–Ru(s)": [2.4], "H14–Ru(s)": [1.94], "C34–Ru(s)": [2.1], "H35–Ru(s)": [1.82, 1.95]}, "own_bonds_Å": {"C2–C5": 1.43, "C5–C6": 1.51, "C5–C10": 1.45, "C10–C12": 1.44, "Ru1–C13": 2.16, "C12–C13": 1.51, "C13–H14": 1.16, "C12–C16": 1.51, "C20–C24": 1.53, "Ru1–C27": 2.34, "C24–C27": 1.5, "Ru1–C28": 2.31, "C27–C28": 1.41, "Ru1–C30": 2.21, "C28–C30": 1.44, "Ru1–C32": 2.18, "C30–C32": 1.42, "Ru1–C34": 2.18, "C27–C34": 1.46, "C32–C34": 1.45}, "bader_charge_e": -0.71, "bader_charges_e": {"Ru1": 0.41, "C2": -0.15, "C5": -0.08, "C6": 0.03, "C10": -0.12, "C12": -0.09, "C13": -0.22, "C16": 0.02, "C20": 0.03, "C24": 0.03, "C27": -0.07, "C28": -0.09, "C30": -0.1, "C32": -0.1, "C34": -0.28}, "work_function_eV": {"the_layer_alone": 4.01, "with_it": 3.5}, "wavenumbers_cm-1": "691i 62 72 79 96 105 115 128 139 144 149 175 180 185 222 235 238 251 288 296 307 328 342 347 364 391 408 451 453 521 548 557 563 591 608 618 702 707 729 756 770 796 815 834 848 856 864 903 949 965 981 983 999 1003 1007 1040 1048 1050 1075 1111 1123 1141 1202 1218 1219 1244 1252 1292 1315 1337 1338 1348 1350 1358 1360 1395 1399 1407 1416 1419 1427 1437 1438 1448 1452 1461 2332 2812 2863 2868 2876 2901 2928 2934 2939 2988 2999 3001 3009 3026 3036 3065 3111 3112 3127", "to_the_nearest_spectators_Å": ["H35–C(l) 2.44", "C32–H(l) 2.54"], "structure_Å": "Ru1 0.00 0.00 0.93; C2 0.66 5.58 1.77; H3 1.75 5.50 1.73; H4 0.32 6.55 2.14; C5 -0.15 4.45 2.07; C6 -1.47 4.64 2.78; H7 -2.25 3.98 2.38; H8 -1.36 4.42 3.86; H9 -1.84 5.67 2.69; C10 0.29 3.07 1.95; H11 -0.52 2.36 2.14; C12 1.60 2.49 1.85; C13 1.67 0.98 1.89; H14 2.73 0.70 1.53; H15 1.70 0.56 2.91; C16 2.88 3.19 2.25; H17 2.94 3.30 3.35; H18 3.00 4.18 1.80; H19 3.74 2.59 1.92; C20 -3.29 1.55 3.79; H21 -3.56 0.68 4.41; H22 -2.41 2.03 4.25; H23 -4.12 2.27 3.82; C24 -3.00 1.11 2.35; H25 -3.92 0.71 1.88; H26 -2.74 1.99 1.73; C27 -1.94 0.06 2.24; C28 -0.82 -0.10 3.09; H29 -0.53 0.59 3.88; C30 -0.10 -1.29 2.73; H31 0.79 -1.68 3.22; C32 -0.80 -1.90 1.65; H33 -0.53 -2.87 1.21; C34 -1.89 -1.03 1.27; H35 -3.27 -1.36 0.74; Ru(s) -1.05 1.28 -1.55; Ru(s) 0.28 -1.13 -1.53; Ru(s) -2.35 -0.97 -0.78; Ru(s) 0.94 2.37 -0.18; Ru(s) 2.25 -0.02 -0.21; Ru(s) -0.24 4.80 -0.10; Ru(s) -5.05 -0.90 0.09; C(l) -5.28 -2.33 1.73; H(l) -1.10 -3.84 3.26"}}, "notes": ["On the clean face's lowest proposed path DFT found no saddle, as it only falls towards the products, so there is no top to compare.", "In RPBE the reactant lies above the free molecule at this structure, so barriers and rates from that state mean little there."], "run_times": ["a search for a fragment's layers with the learned potential PET-MAD (190 atoms): 2,740 s on 16 vCPUs (AMD EPYC).", "anneals by molecular dynamics, and relaxations with a learned potential, and not DFT (136 atoms): 121 s on one shared H100.", "relaxations with a learned potential, and not DFT (136 atoms): 2 s on one shared H100.", "rev-vdW-DF2 relaxation of a slab in our DFT code, 4 runs (136 atoms): 371 to 714 s each on 16 vCPUs (AMD EPYC).", "rev-vdW-DF2 single point on a slab in our DFT code, with a search for lower electronic states, 3 runs (136 to 171 atoms): 202 to 1,015 s each on 16 vCPUs (AMD EPYC, Intel Xeon).", "a search for a fragment's poses with the learned potential PET-MAD (135 atoms): 2,777 s on 16 vCPUs (AMD EPYC).", "a search for a step's saddles with the learned potential PET-MAD, 3 runs (135 to 171 atoms): 1,703 to 4,377 s each on 16 vCPUs (AMD EPYC, Intel Xeon).", "a search for a fragment's poses among spectators with the learned potential PET-MAD (171 atoms): 3,809 s on 16 vCPUs (Intel Xeon).", "rev-vdW-DF2 search for a saddle and its ends in our DFT code, with the learned potential PET-MAD choosing the steps, 2 runs (171 atoms): 1,938 to 2,015 s each on 16 vCPUs (AMD EPYC, Intel Xeon).", "r²SCAN+rVV10 single point on a slab in our DFT code, with a search for lower electronic states, 2 runs (136 to 171 atoms): 408 to 474 s each on 16 vCPUs (AMD EPYC, Intel Xeon).", "optB88-vdW single point on a slab in our DFT code, with a search for lower electronic states, 2 runs (136 to 171 atoms): 75 to 134 s each on 16 vCPUs (AMD EPYC, Intel Xeon).", "RPBE single point on a slab in our DFT code, with a search for lower electronic states, 2 runs (136 to 171 atoms): 82 to 180 s each on 16 vCPUs (AMD EPYC, Intel Xeon).", "rev-vdW-DF2 force constants of an adsorbate by finite differences in our DFT code, 6 runs (171 atoms): 1,436 to 4,513 s each on 16 vCPUs (AMD EPYC, Intel Xeon)."]}